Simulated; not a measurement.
{"formula": "Ca10VO4(PO4)5F2", "space_group": "Pm", "property": "refractive index and optical absorption", "method": {"name": "r²SCAN by independent particles, moved to HSE06's gap, without excitons, local fields, phonons or spin–orbit coupling", "program": "dft", "known_error": "In our tests on 54 crystals with direct gaps over 1.2 eV, it missed the refractive index measured below the gap by 3% on average, while Abbe numbers were about a quarter too high, and absorption near the edge was often only half the measured."}, "notes": ["The onsets share the error of HSE06's gap. In our tests on 35 oxides of early transition metals to which it gave over 4 eV, HSE06's gap was always wider than the measured one, mostly an edge of absorption, by 1.0 eV on average.", "Coordinates of k are in the reciprocal axes of the conventional cell.", "The remaining notes are on the crystal's structure and ground state.", "In our tests on thirteen oxides of pentavalent V, the gap in r²SCAN was from 13% narrower than the measured one to 30% wider, and more often wider."], "structure": {"cell": {"a": 9.405, "b": 6.882, "c": 9.417, "beta": 119.63}, "sites": [["Ca", "1a", 0, 0, 0], ["Ca", "1a", 0.2407, 0, 0.5007], ["Ca", "1a", 0.4841, 0, 0.2568], ["Ca", "1b", 0.242, 0.5, 0.0059], ["Ca", "1b", 0.485, 0.5, 0.4987], ["Ca", "1b", 1.002, 0.5, 0.2528], ["Ca", "2c", 0.5713, 0.2522, 0.9161], ["Ca", "2c", 0.9087, 0.2496, 0.5907], ["V", "1a", 0.8439, 0, 0.2226], ["P", "1a", 0.2688, 0, 0.8864], ["P", "1a", 0.6107, 0, 0.6529], ["P", "1b", 0.2123, 0.5, 0.6206], ["P", "1b", 0.6411, 0.5, 0.2822], ["P", "1b", 0.8684, 0.5, 0.8489], ["O", "1a", 0.0824, 0, 0.7736], ["O", "1a", 0.3596, 0, 0.7871], ["O", "1a", 0.6346, 0, 0.1188], ["O", "1a", 0.7068, 0, 0.8419], ["O", "1a", 0.7267, 0, 0.582], ["O", "1a", 0.929, 0, 0.4301], ["O", "1b", 0.1179, 0.5, 0.7163], ["O", "1b", 0.3977, 0.5, 0.7386], ["O", "1b", 0.5701, 0.5, 0.0957], ["O", "1b", 0.7507, 0.5, 0.9174], ["O", "1b", 0.7723, 0.5, 0.6597], ["O", "1b", 0.8306, 0.5, 0.3735], ["O", "2c", 0.1599, 0.3204, 0.5087], ["O", "2c", 0.3223, 0.1804, 0.9976], ["O", "2c", 0.4986, 0.1801, 0.5962], ["O", "2c", 0.5842, 0.3194, 0.3376], ["O", "2c", 0.9058, 0.1939, 0.1572], ["O", "2c", 0.9807, 0.3203, 0.9037], ["F", "1a", 0.2384, 0, 0.2539], ["F", "1b", 0.2446, 0.5, 0.2509]], "relaxed_in": "r²SCAN", "starting_structure": "a calculated one from the Materials Project"}, "values": {"refractive_index_at_long_wavelengths": 1.69, "electronic_permittivity": 2.85, "refractive_index_at_589_nm": 1.7, "birefringence_at_long_wavelengths": 0.005, "birefringence_at_589_nm": 0.005, "abbe_number": 58, "onset_of_direct_absorption_at_1_per_μm_eV": 5.65, "onset_above_band_gap_eV": 0.02, "onset_of_direct_absorption_at_10_per_μm_eV": 6.31, "direct_absorption_at_589_nm_per_μm": 0, "efficiency_of_an_ideal_solar_cell_0.5_μm_thick_by_direct_absorption_percent": 0.0}, "ground_state": {"method": "r²SCAN", "program": "dft", "energy_above_hull_meV_per_atom": 2, "magnetic_order": "none"}, "notes_on_the_results": {"notes": ["Every transition is moved up by 1.34 eV, which makes the least direct gap 5.65 eV, as in HSE06. That is also its band gap, to within 0.02 eV.", "The transition across r²SCAN's least direct gap, at a point near k = (0.25, 0, 0), is weak: its Kane energy 2|p|²/m is 0.01 eV, as a mean over polarisations. No transition at that point up to 3.0 eV higher has a mean Kane energy of 1 eV.", "The polarisations' onsets lie close together: their spread, from where one reaches 1 per μm to where all do, is 0.04 eV.", "Up to 13 eV, the mean ε₂, smoothed by 0.1 eV, has peaks of 1.2 at 6.5 eV, 0.93 at 7.9 eV and 3.6 at 10.3 eV."]}, "run_times": {"this_property": ["HSE06 single point with band energies (42 atoms, 12 k-points, bands at 8 k-points): 58 s on 16 vCPUs (AMD EPYC).", "r²SCAN single point with independent-particle optics (42 atoms, 36 k-points, 18-point k-mesh for the optics, 320 bands, k·p interpolation between the k-points): 61 s on 16 vCPUs (AMD EPYC).", "r²SCAN single point with independent-particle optics (42 atoms, 36 k-points, 1 k-point for the optics, 125 empty bands): 49 s on 16 vCPUs (AMD EPYC).", "Together these used 45 vCPU-minutes."]}}